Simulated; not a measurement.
{"formula": "V2MoMn", "space_group": "Fm-3m", "property": "magnetic ordering temperature, exchange couplings and magnons", "method": {"name": "r²SCAN linear response, with a classical Monte Carlo", "program": "The DFT code and UppASD 6.0.2"}, "notes": ["The spins are turned slightly, with all the electrons free to relax, and the energy is mapped on E = −Σ J e·e over pairs of unit vectors, so a positive J favours parallel spins.", "The Curie–Weiss temperature is much rougher than an ordering temperature, and can have the wrong sign where couplings compete.", "A coupling's neighbours are the number of such pairs that an atom of its first site has, on average.", "The remaining notes are on the crystal's structure and ground state.", "r²SCAN can give a metal moments that are too large, or that the real one lacks, and can choose the wrong order."], "caution": "Some of these results are doubtful; see the notes after them.", "values": {"curie_temperature_K": 1440, "mean_field_temperature_K": 2110, "curie_weiss_temperature_K": -3090, "model_keeps_the_order": true, "magnon_bandwidth_meV": 1060, "spin_wave_stiffness_meV_Å2": 7340, "exchange_stiffness_pJ_per_m": 26, "mean_spins_with_what_they_induce_μB": {"V": 0.92, "Mn": 2.31}, "chief_couplings": [{"pair": "V–Mn", "distance_Å": 2.61, "neighbours": 4, "spins": "opposed", "J_meV": -113.4}, {"pair": "V–Mn", "distance_Å": 5.0, "neighbours": 12, "spins": "opposed", "J_meV": -4.8}, {"pair": "V–V", "distance_Å": 3.01, "neighbours": 6, "spins": "parallel", "J_meV": -14.6}, {"pair": "V–V", "distance_Å": 4.26, "neighbours": 12, "spins": "parallel", "J_meV": 4.2}, {"pair": "Mn–Mn", "distance_Å": 4.26, "neighbours": 12, "spins": "parallel", "J_meV": -24.8}]}, "structure": {"cell": {"a": 6.025}, "sites": [["V", "8c", 0.25, 0.25, 0.25], ["Mo", "4a", 0, 0, 0], ["Mn", "4b", 0.5, 0.5, 0.5]], "relaxed_in": "r²SCAN", "starting_structure": "a calculated one from the Alexandria database"}, "ground_state": {"method": "r²SCAN", "program": "dft", "energy_above_hull_meV_per_atom": 27, "magnetic_order": "ferrimagnetic"}, "notes_on_the_results": {"notes": ["In this calculation it is a metal. The moment on Mo (0.49 μB) counts as induced, and not as a spin. Induced moments are by Hirshfeld's partitioning.", "All of one atom's couplings add up to: V +450, Mn +707 meV. In such a sum each counts as positive where it favours this order. The model fades them out between 12 and 24 Å, and each sum is of the faded ones, though the chief couplings are given whole. In the model, parallel spins lie 649 meV per spin above this order, with the structure held.", "In the model this order is stable against every small turn, so no spiral, canting or other order lies lower.", "Pairs with the small moments of V carry 86% of the couplings. Such moments change their size as they turn, which the model leaves out, so the temperatures are rough. Couplings that oppose this order cancel 31% of those that favour it. The Monte Carlo's figure is sensitive to errors in that share. In a ferrimagnet the Curie–Weiss temperature describes only the susceptibility far above the transition, and says little about the transition itself.", "The magnons are from linear spin-wave theory without anisotropy. The higher magnons would be broadened by the electrons' spin flips.", "The response is on a k-mesh of 1,728 points, with a smearing of 0.1 eV.", "A metal's distant couplings converge slowly. In our test on 142 metals of up to 16 atoms, by the force theorem, a k-mesh 1.5 times as fine, with the couplings faded out by 36 Å, changed the mean-field temperature by a median 1%. It changed those stiffnesses and magnon speeds that we would give as values by a median 3%, and one in ten by over 14%, and it reversed the order's stability against small turns in 9 of the metals."]}, "run_times": {"this_property": ["r²SCAN single point (4 atoms, 7×7×7 k-mesh, spin-polarised, light settings): 3 s on 4 vCPUs (AMD EPYC).", "r²SCAN single point with exchange couplings (4 atoms, 12×12×12 k-mesh, spin-polarised): 3.6 min on 4 vCPUs (Intel Xeon).", "UppASD, classical Heisenberg Monte Carlo temperature scan with the model's ground state and spin waves (3 spins and 4,805 couplings per cell, supercells of some thousands of spins): 12 min on 4 vCPUs (AMD EPYC).", "Together these used 65 vCPU-minutes."]}}